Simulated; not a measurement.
{"formula": "Co3OF5", "space_group": "P-1", "property": "relaxed structure and formation energy", "method": {"name": "r²SCAN+U (U = 2.3 eV on Co)", "program": "dft", "known_error": "On oxides and halides with a U in our tests, it missed measured formation enthalpies by 0.03 eV per atom and volumes by 1% on average. Its competing phases and elements may have used any of our builds. Put on one zero, their energies agreed within 0.13 meV per atom in nine of ten, but about one magnetic run in fifty ended in another state."}, "notes": ["A learned potential took the relaxation's first steps, and DFT finished it. No distortion of lower symmetry was looked for, except any that an order of spins or orbitals brings, so the crystal may be unstable against one.", "The hull is built from a list of measured and predicted phases of these elements, in the same method. Most of those were relaxed by a learned potential and then loosely by DFT, which in a few left the potential's cell as it was.", "The energies of the metals with a U, and of O₂, F₂ and Cl₂, each have a shift that is fitted to measured formation enthalpies.", "In our tests on fluorides of Cr and Co, the method favoured the metal's higher valence by about 0.2 eV per metal atom, which bears on the energy above the hull.", "A label such as Co1 counts that element's sites, in the structure's order.", "The formation energy is relative to Co's fitted energy, O₂'s fitted energy and F₂'s fitted energy.", "In our tests on five chlorides and bromides, the gap in r²SCAN with a U was up to 1.5 eV too narrow. We have tested no fluoride, whose gap may be several eV too narrow.", "r²SCAN+U can choose the wrong magnetic order, or give one to a crystal that really has none."], "caution": "Some of these results are doubtful; see the notes after them.", "values": {"formation_energy_eV_per_atom": -2.097, "energy_above_hull_meV_per_atom": 43, "band_gap_eV": 1.31, "gap_is_direct": false, "least_direct_gap_eV": 1.54, "density_g_per_cm3": 4.72, "volume_Å3_per_atom": 11.25, "magnetic_order": "ferrimagnetic", "kind_of_order_is_decided_in_this_method": false, "net_moment_μB_per_formula_unit": 1.0, "dimensions_of_bonding": 3, "is_polar": false, "nearest_neighbours_Å": {"Co–O": 1.74, "Co–F": 1.97}, "neighbours": {"Co1": "6 F (2 at 1.97 and 4 at 2.07 Å) [CoF₆ octahedron, angles 78 to 102°]", "Co2": "2 O at 1.98 Å and 4 F (2 at 2.06 and 2 at 2.11 Å) [CoO₂F₄ octahedron, angles 82 to 98°]", "Co3": "1 O at 1.98 Å and 5 F at 2.04 to 2.09 Å [CoOF₅ octahedron, angles 75 to 104°]", "Co4": "1 O at 1.74 Å and 5 F at 2.01 to 2.05 Å [CoOF₅ octahedron, uneven bonds, angles 79 to 100°]", "O": "3 Co (1 at 1.74 and 2 at 1.98 Å)", "F1, F2, F3 and F5": "3 Co at 2.01 to 2.11 Å", "F4": "3 Co (1 at 1.97, 1 at 2.04 and 1 at 2.06 Å)"}, "shortest_distances_of_other_pairs_Å": {"Co–Co": 3.08}, "lowest_mixture_of_other_formulas": [{"formula": "CoF2", "space_group": "P4_2/mnm", "share_of_atoms": 0.833, "formation_energy_eV_per_atom": -2.363, "structure_is_from": "the Materials Project"}, {"formula": "Co3O4", "space_group": "Fd-3m", "share_of_atoms": 0.13, "formation_energy_eV_per_atom": -1.309, "structure_is_from": "the Materials Project"}, {"formula": "O2", "share_of_atoms": 0.037}], "energy_above_that_mixture_meV_per_atom": 43}, "structure": {"cell": {"a": 5.579, "b": 5.625, "c": 7.393, "alpha": 72.1, "beta": 72.54, "gamma": 69.96}, "sites": [["Co", "1a", 0, 0, 0], ["Co", "1b", 0, 0, 0.5], ["Co", "2i", 0.326, 0.327, 0.1728], ["Co", "2i", 0.3706, 0.2989, 0.6667], ["O", "2i", 0.3557, 0.9694, 0.3333], ["F", "2i", 0.0598, 0.6135, 0.6669], ["F", "2i", 0.1076, 0.1065, 0.6998], ["F", "2i", 0.2324, 0.2376, 0.9598], ["F", "2i", 0.3063, 0.6931, 0.003], ["F", "2i", 0.4293, 0.4371, 0.3717]], "relaxed_in": "r²SCAN+U (U = 2.3 eV on Co)", "before_relaxation": {"source": "a calculated one from the Materials Project", "space_group": "P-1", "cell": {"a": 5.673, "b": 5.709, "c": 7.521, "alpha": 71.89, "beta": 71.56, "gamma": 70.38}, "sites": [["Co", "1a", 0, 0, 0], ["Co", "1b", 0, 0, 0.5], ["Co", "2i", 0.3301, 0.3226, 0.1735], ["Co", "2i", 0.367, 0.3034, 0.667], ["O", "2i", 0.3464, 0.9675, 0.3415], ["F", "2i", 0.0547, 0.6215, 0.6653], ["F", "2i", 0.1099, 0.1057, 0.7044], ["F", "2i", 0.2357, 0.2342, 0.9629], ["F", "2i", 0.3058, 0.6917, 0.0023], ["F", "2i", 0.4311, 0.4352, 0.3693]]}}, "notes_on_the_results": {"notes": ["Through its 6 F, Co1 shares edges with 2 Co, and corners with 8 Co (Co–F–Co 127 to 128°). Through its 2 O and 4 F, Co2 shares edges with 2 Co, and corners with 8 Co (Co–O/F–Co 127 to 133°). Through their 1 O and 5 F, Co3 and Co4 each share edges with 2 Co, and corners with 8 Co (Co–O/F–Co 127 to 133°).", "Another structure of this formula, one from the Materials Project in space group Pmn2_1, lies 1 meV per atom above the crystal, which counts as a tie, and has nearly the same volume.", "Occupations of the d shells' natural orbitals, out of 1 for each spin, with U = 2.3 eV on Co: Co1, majority 1.00 × 4, 0.99 and minority 1.00, 0.99, 0.10, 0.08, 0.03; Co2, majority 1.00, 0.99 × 3, 0.95 and minority 1.00 × 2, 0.14, 0.07, 0.04; Co3, majority 1.00, 0.99 × 3, 0.97 and minority 1.00 × 2, 0.12, 0.08, 0.03; Co4, majority 1.00 × 4, 0.99 and minority 1.00, 0.31, 0.27, 0.25, 0.11.", "The electrons with a U may settle in several states, and this is the lowest that a search found in this cell.", "The band gap runs from the top of the valence bands at the zone-boundary point k = (0, 0.5, 0) in the majority spin to the bottom of the conduction bands at the zone-boundary point k = (0, 0.5, 0.5) in the other. The least direct gap within one spin lies at a point near k = (0.14, 0.38, 0.54). Here k is in the reciprocal axes of the conventional cell."]}, "run_times": {"relaxation_and_ground_state": ["The learned potential PET-OMat, first guess at the structure, which DFT may not use (18 atoms): 11 s on 4 vCPUs (AMD EPYC).", "r²SCAN+U single point, 52 runs (spin-polarised): from 12 s (18 atoms, 60 k-points, light settings) to 94 s (18 atoms, 256 k-points) on 16 vCPUs, summing to 25 min.", "r²SCAN+U single point, 3 runs (18 atoms, light settings): from 15 s (60 k-points) to 41 s (36 k-points, spin-polarised) on 4 vCPUs (AMD EPYC), summing to 74 s.", "r²SCAN+U search for the lowest filling of the orbitals, 2 runs (18 atoms, 12 k-points, spin-polarised, light settings): 51 s to 8.1 min each on 4 vCPUs (AMD EPYC).", "r²SCAN+U relaxation, 5 runs (spin-polarised): from 37 s (18 atoms, 48 k-points, 6 steps) to 87 s (36 atoms, 24 k-points, 7 steps) on 16 vCPUs (AMD EPYC), summing to 5.0 min.", "r²SCAN+U single point with band energies, 2 runs (18 atoms, 210 k-points, spin-polarised): 38 s (bands at 52 k-points) and 42 s (bands at 181 k-points) on 16 vCPUs (AMD EPYC).", "Together these used 9.1 vCPU-hours."]}}